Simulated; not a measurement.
{"formula": "Na2MgIrO4", "space_group": "P2/m", "property": "electric field gradients and quadrupole couplings", "method": {"name": "r²SCAN", "program": "dft", "known_error": "These runs use the DFT code's usual PAW data, as the ground state did."}, "notes": ["The gradients are for atoms at rest. Vzz is the tensor's principal value of largest size. A coupling is the size of eQVzz/h, for the isotope's tabulated quadrupole moment Q (Stone, IAEA, INDC(NDS)-0833, 2021). A site's number counts its element's sites in the structure's order.", "Spin–orbit coupling is left out, which can move the gradients at and beside Ir. In our tests it moved some heavy elements' by next to nothing, and Bi's in Bi₂Se₃ by over half.", "The gradients are those of the magnetic state, whose order, uneven filling of the orbitals or slight distortion can give a site a gradient or an asymmetry that the structure's symmetry forbids. Where it makes a site's atoms differ, the largest is given. An NQR line leaves out the hyperfine field of that order, which would split it.", "The gradient at Ir depends on how its open d shell is filled, which spin–orbit coupling, left out here, can change. In our tests on four salts of Fe with nearly degenerate d orbitals, the splittings were mostly 1.6 to 3 times too large.", "The remaining notes are on the crystal's structure and ground state.", "Without a U, r²SCAN can turn an insulating oxide or halide with moments into a metal.", "The magnetic orders were compared without spin–orbit coupling, which is strong on Ir, and can change which is lowest.", "r²SCAN can give a metal moments that are too large, or that the real one lacks, and can choose the wrong order."], "caution": "Some of these results are doubtful; see the notes after them.", "structure": {"cell": {"a": 5.238, "b": 3.135, "c": 5.539, "beta": 109.01}, "sites": [["Na", "1a", 0, 0, 0], ["Na", "1e", 0.5, 0.5, 0], ["Mg", "1f", 0, 0.5, 0.5], ["Ir", "1g", 0.5, 0, 0.5], ["O", "2m", 0.242, 0, 0.704], ["O", "2n", 0.2786, 0.5, 0.3006]], "relaxed_in": "r²SCAN", "starting_structure": "a calculated one from the Alexandria database"}, "values": {"sites": {"Na1": {"Vzz_1e21_V_per_m2": -0.79, "asymmetry": 0.26, "isotope": "23Na", "quadrupole_coupling_size_MHz": 1.98, "highest_NQR_line_MHz": 1.0}, "Na2": {"Vzz_1e21_V_per_m2": -1.05, "asymmetry": 0.64, "isotope": "23Na", "quadrupole_coupling_size_MHz": 2.64, "highest_NQR_line_MHz": 1.41}, "Mg": {"Vzz_1e21_V_per_m2": 0.98, "asymmetry": 0.93, "isotope": "25Mg", "quadrupole_coupling_size_MHz": 4.69, "highest_NQR_line_MHz": 1.26}, "Ir": {"Vzz_1e21_V_per_m2": 14.3, "asymmetry": 0.81, "Vzz_axis": "at 90° to its shortest bond (to O)", "isotope": "191Ir", "quadrupole_coupling_size_MHz": 282, "highest_NQR_line_MHz": 156}, "O1": {"Vzz_1e21_V_per_m2": 8.47, "asymmetry": 0.24, "isotope": "17O", "quadrupole_coupling_size_MHz": 5.24, "highest_NQR_line_MHz": 1.55}, "O2": {"Vzz_1e21_V_per_m2": -7.5, "asymmetry": 0.77, "isotope": "17O", "quadrupole_coupling_size_MHz": 4.64, "highest_NQR_line_MHz": 1.28}}}, "ground_state": {"method": "r²SCAN", "program": "dft", "energy_above_hull_meV_per_atom": 6, "magnetic_order": "ferromagnetic", "kind_of_order_is_decided_in_this_method": false}, "notes_on_the_results": {"notes": ["By Löwdin's projections in the DFT code, Ir's d orbitals hold 7.10 electrons, and dxy + dx²−y² − (dxz + dyz)/2 − dz² is −0.11, with z along the axis of Vzz. These counts move charge from anions to cations, so they compare only between sites with like neighbours, and to about 0.03 electron. A positive imbalance makes Vzz more positive, but uneven p orbitals, which aren't counted, often outweigh it.", "The gradient at Ir is less sure than the known error says.", "At Na1, Na2, Mg, O1 and O2, a coarser mesh of k-points may change the gradient by up to a quarter, or by 0.04 × 10²¹ V/m² where it is small.", "Where the asymmetry is near 1, Vzz's sign and axis say little.", "The remaining notes are on the crystal's structure and ground state.", "The magnetic order is undecided, since the lowest states are too close to rank with confidence.", "We don't give the band gap with spin–orbit coupling, which is in doubt."]}, "run_times": {"this_property": ["r²SCAN single point with electric field gradients (8 atoms, 4,680 k-points, spin-polarised): 2.3 min on 16 vCPUs (Intel Xeon).", "r²SCAN single point with electric field gradients on a coarser k-mesh as a check (8 atoms, 2,112 k-points, spin-polarised): 41 s on 16 vCPUs (Intel Xeon).", "r²SCAN single point (8 atoms, 1,024 k-points, spin-polarised): 53 s on 16 vCPUs (Intel Xeon).", "Together these used 62 vCPU-minutes."]}}